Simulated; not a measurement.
{"formula": "C23H22O5", "space_group": "P1", "property": "electric field gradients and quadrupole couplings", "method": {"name": "r²SCAN+rVV10", "program": "dft", "known_error": "In our tests on 74 crystals, 83 quadrupole couplings of various elements lay typically 10% from the measured ones, and within 25% four times in five, though small ones can be far off."}, "notes": ["The gradients are for atoms at rest. Vzz is the tensor's principal value of largest size. A coupling is the size of eQVzz/h, for the isotope's tabulated quadrupole moment Q (Stone, IAEA, INDC(NDS)-0833, 2021). A site's number counts its element's sites in the structure's order.", "Our tests had no ²H. Where water or a CH₃, NH₃ or NH₄ group turns, a measured coupling is an average, and can be far smaller.", "The remaining notes are on the crystal's structure and ground state.", "In a crystal of molecules, the gap in r²SCAN+rVV10 was typically 35 to 45% narrower than by G₀W₀ in our tests."], "caution": "Some of these results are doubtful; see the notes after them.", "structure": {"cell": {"a": 7.644, "b": 8.093, "c": 7.914, "alpha": 70.4, "beta": 78.35, "gamma": 74.2}, "sites": [["C", "1a", 0, 0, 0], ["C", "1a", -0.0049, 0.0678, 0.5513], ["C", "1a", 0.0286, 0.3684, 0.387], ["C", "1a", 0.046, 0.6742, 0.2863], ["C", "1a", 0.091, 0.1987, 0.5094], ["C", "1a", 0.1258, 0.6387, 0.9749], ["C", "1a", 0.1867, 0.7899, 0.2411], ["C", "1a", 0.1947, 0.9029, 0.0395], ["C", "1a", 0.2581, 0.7639, 0.9319], ["C", "1a", 0.334, 0.0187, -0.0057], ["C", "1a", 0.5188, 0.4382, 0.7198], ["C", "1a", 0.5217, 0.1491, 0.3185], ["C", "1a", 0.5805, 0.9854, 0.4488], ["C", "1a", 0.6122, 0.287, 0.269], ["C", "1a", 0.7008, 0.4265, 0.7742], ["C", "1a", 0.7345, 0.9612, 0.5268], ["C", "1a", 0.7715, 0.2667, 0.3452], ["C", "1a", 0.8255, 0.5797, 0.1647], ["C", "1a", 0.8333, 0.0982, 0.4742], ["C", "1a", 0.8728, 0.4055, 0.3009], ["C", "1a", 0.8839, 0.8906, 0.0385], ["C", "1a", 0.9372, 0.1956, 0.9193], ["C", "1a", 0.9628, 0.6967, 0.1169], ["H", "1a", 0.0304, 0.5373, 0.8317], ["H", "1a", 0.0383, 0.9372, 0.6468], ["H", "1a", 0.1526, 0.8782, 0.3268], ["H", "1a", 0.1928, 0.4989, 0.0383], ["H", "1a", 0.2124, 0.1793, 0.5707], ["H", "1a", 0.2688, 0.834, 0.7871], ["H", "1a", 0.2913, 0.12, 0.0654], ["H", "1a", 0.3218, 0.7024, 0.2663], ["H", "1a", 0.3528, 0.0892, 0.85], ["H", "1a", 0.3952, 0.6872, 0.9633], ["H", "1a", 0.4003, 0.1692, 0.2571], ["H", "1a", 0.4653, 0.932, 0.0331], ["H", "1a", 0.4242, 0.3888, 0.8379], ["H", "1a", 0.4565, 0.5775, 0.6524], ["H", "1a", 0.5044, 0.8804, 0.4876], ["H", "1a", 0.5348, 0.3592, 0.6276], ["H", "1a", 0.5604, 0.413, 0.1721], ["H", "1a", 0.6888, 0.5029, 0.8681], ["H", "1a", 0.7426, 0.9365, 0.0126], ["H", "1a", 0.7835, 0.8381, 0.6307], ["H", "1a", 0.7987, 0.473, 0.6573], ["H", "1a", 0.935, 0.7096, 0.3883], ["O", "1a", 0.0237, 0.3077, 0.9038], ["O", "1a", 0.062, 0.6512, 0.815], ["O", "1a", 0.1316, 0.4879, 0.3628], ["O", "1a", 0.6889, 0.6322, 0.0856], ["O", "1a", 0.7735, 0.2385, 0.8618]], "relaxed_in": "r²SCAN+rVV10", "starting_structure": "a measured one from the Crystallography Open Database"}, "values": {"sites": {"C1": {"Vzz_1e21_V_per_m2": -1.98, "asymmetry": 0.86}, "C2": {"Vzz_1e21_V_per_m2": 3.97, "asymmetry": 0.15}, "C3": {"Vzz_1e21_V_per_m2": -3.79, "asymmetry": 0.23}, "C4": {"Vzz_1e21_V_per_m2": 4.37, "asymmetry": 0.22}, "C5": {"Vzz_1e21_V_per_m2": 2.2, "asymmetry": 0.55}, "C6": {"Vzz_1e21_V_per_m2": 2.75, "asymmetry": 0.72}, "C7": {"Vzz_1e21_V_per_m2": -0.96, "asymmetry": 0.62}, "C8": {"Vzz_1e21_V_per_m2": -0.64, "asymmetry": 0.57}, "C9": {"Vzz_1e21_V_per_m2": -0.9, "asymmetry": 0.27}, "C10": {"Vzz_1e21_V_per_m2": 0.77, "asymmetry": 0.47}, "C11": {"Vzz_1e21_V_per_m2": 0.72, "asymmetry": 0.44}, "C12": {"Vzz_1e21_V_per_m2": 3.24, "asymmetry": 0.17}, "C13": {"Vzz_1e21_V_per_m2": 2.76, "asymmetry": 0.26}, "C14": {"Vzz_1e21_V_per_m2": 2.97, "asymmetry": 0.32}, "C15": {"Vzz_1e21_V_per_m2": 4.89, "asymmetry": 0.13}, "C16": {"Vzz_1e21_V_per_m2": 3.08, "asymmetry": 0.25}, "C17": {"Vzz_1e21_V_per_m2": 2.79, "asymmetry": 0.34}, "C18": {"Vzz_1e21_V_per_m2": 4.43, "asymmetry": 0.19}, "C19": {"Vzz_1e21_V_per_m2": 2.58, "asymmetry": 0.11}, "C20": {"Vzz_1e21_V_per_m2": 0.9, "asymmetry": 0.02}, "C21": {"Vzz_1e21_V_per_m2": 3.55, "asymmetry": 0.43}, "C22": {"Vzz_1e21_V_per_m2": -3.31, "asymmetry": 0.96}, "C23": {"Vzz_1e21_V_per_m2": 0.38, "asymmetry": 0.42}, "H1": {"Vzz_1e21_V_per_m2": 3.53, "asymmetry": 0.17, "isotope": "2H", "quadrupole_coupling_size_MHz": 0.244, "highest_NQR_line_MHz": 0.193}, "H2": {"Vzz_1e21_V_per_m2": 2.73, "asymmetry": 0.06, "isotope": "2H", "quadrupole_coupling_size_MHz": 0.188, "highest_NQR_line_MHz": 0.144}, "H3": {"Vzz_1e21_V_per_m2": 2.75, "asymmetry": 0.03, "isotope": "2H", "quadrupole_coupling_size_MHz": 0.19, "highest_NQR_line_MHz": 0.144}, "H4": {"Vzz_1e21_V_per_m2": 2.62, "asymmetry": 0.04, "isotope": "2H", "quadrupole_coupling_size_MHz": 0.181, "highest_NQR_line_MHz": 0.138}, "H5": {"Vzz_1e21_V_per_m2": 2.88, "asymmetry": 0.07, "isotope": "2H", "quadrupole_coupling_size_MHz": 0.199, "highest_NQR_line_MHz": 0.153}, "H6": {"Vzz_1e21_V_per_m2": 2.78, "asymmetry": 0.01, "isotope": "2H", "quadrupole_coupling_size_MHz": 0.192, "highest_NQR_line_MHz": 0.145}, "H7": {"Vzz_1e21_V_per_m2": 2.88, "asymmetry": 0.04, "isotope": "2H", "quadrupole_coupling_size_MHz": 0.199, "highest_NQR_line_MHz": 0.151}, "H8": {"Vzz_1e21_V_per_m2": 2.68, "asymmetry": 0.01, "isotope": "2H", "quadrupole_coupling_size_MHz": 0.186, "highest_NQR_line_MHz": 0.14}, "H9": {"Vzz_1e21_V_per_m2": 2.83, "asymmetry": 0.04, "isotope": "2H", "quadrupole_coupling_size_MHz": 0.195, "highest_NQR_line_MHz": 0.148}, "H10": {"Vzz_1e21_V_per_m2": 2.71, "asymmetry": 0.01, "isotope": "2H", "quadrupole_coupling_size_MHz": 0.187, "highest_NQR_line_MHz": 0.141}, "H11": {"Vzz_1e21_V_per_m2": 2.93, "asymmetry": 0.06, "isotope": "2H", "quadrupole_coupling_size_MHz": 0.202, "highest_NQR_line_MHz": 0.155}, "H12": {"Vzz_1e21_V_per_m2": 2.76, "asymmetry": 0.04, "isotope": "2H", "quadrupole_coupling_size_MHz": 0.191, "highest_NQR_line_MHz": 0.145}, "H13": {"Vzz_1e21_V_per_m2": 2.83, "asymmetry": 0.02, "isotope": "2H", "quadrupole_coupling_size_MHz": 0.195, "highest_NQR_line_MHz": 0.148}, "H14": {"Vzz_1e21_V_per_m2": 2.85, "asymmetry": 0.03, "isotope": "2H", "quadrupole_coupling_size_MHz": 0.197, "highest_NQR_line_MHz": 0.149}, "H15": {"Vzz_1e21_V_per_m2": 2.91, "asymmetry": 0.06, "isotope": "2H", "quadrupole_coupling_size_MHz": 0.201, "highest_NQR_line_MHz": 0.154}, "H16": {"Vzz_1e21_V_per_m2": 2.79, "asymmetry": 0.03, "isotope": "2H", "quadrupole_coupling_size_MHz": 0.193, "highest_NQR_line_MHz": 0.146}, "H17": {"Vzz_1e21_V_per_m2": 2.91, "asymmetry": 0.04, "isotope": "2H", "quadrupole_coupling_size_MHz": 0.201, "highest_NQR_line_MHz": 0.153}, "H18": {"Vzz_1e21_V_per_m2": 2.59, "asymmetry": 0.07, "isotope": "2H", "quadrupole_coupling_size_MHz": 0.179, "highest_NQR_line_MHz": 0.138}, "H19": {"Vzz_1e21_V_per_m2": 2.91, "asymmetry": 0.03, "isotope": "2H", "quadrupole_coupling_size_MHz": 0.201, "highest_NQR_line_MHz": 0.152}, "H20": {"Vzz_1e21_V_per_m2": 2.79, "asymmetry": 0.06, "isotope": "2H", "quadrupole_coupling_size_MHz": 0.193, "highest_NQR_line_MHz": 0.148}, "H21": {"Vzz_1e21_V_per_m2": 2.7, "asymmetry": 0.08, "isotope": "2H", "quadrupole_coupling_size_MHz": 0.186, "highest_NQR_line_MHz": 0.144}, "H22": {"Vzz_1e21_V_per_m2": 2.59, "asymmetry": 0.06, "isotope": "2H", "quadrupole_coupling_size_MHz": 0.179, "highest_NQR_line_MHz": 0.137}, "O1": {"Vzz_1e21_V_per_m2": -14.9, "asymmetry": 0.16, "Vzz_axis": "at 89° to its shortest bond (to C)", "isotope": "17O", "quadrupole_coupling_size_MHz": 9.2, "highest_NQR_line_MHz": 2.75}, "O2": {"Vzz_1e21_V_per_m2": 16.2, "asymmetry": 1.0, "isotope": "17O", "quadrupole_coupling_size_MHz": 10.0, "highest_NQR_line_MHz": 2.65}, "O3": {"Vzz_1e21_V_per_m2": 16.2, "asymmetry": 0.72, "Vzz_axis": "at 30° to its shortest bond (to C)", "isotope": "17O", "quadrupole_coupling_size_MHz": 10.0, "highest_NQR_line_MHz": 2.77}, "O4": {"Vzz_1e21_V_per_m2": -18.0, "asymmetry": 0.18, "Vzz_axis": "at 89° to its shortest bond (to C)", "isotope": "17O", "quadrupole_coupling_size_MHz": 11.1, "highest_NQR_line_MHz": 3.32}, "O5": {"Vzz_1e21_V_per_m2": 15.7, "asymmetry": 0.37, "Vzz_axis": "at 33° to its shortest bond (to C)", "isotope": "17O", "quadrupole_coupling_size_MHz": 9.72, "highest_NQR_line_MHz": 2.84}}}, "ground_state": {"method": "r²SCAN+rVV10", "program": "dft", "energy_above_hull_meV_per_atom": 186, "magnetic_order": "none"}, "notes_on_the_results": {"notes": ["By Löwdin's projections, O2's p orbital along the axis of Vzz holds 1.32 electrons, and the two across it 1.80 each on average; O3's p orbital along the axis of Vzz holds 1.26 electrons, and the two across it 1.71 each on average; O4's p orbital along the axis of Vzz holds 1.85 electrons, and the two across it 1.45 each on average. These counts move charge from anions to cations, so they compare only between sites with like neighbours, and to about 0.03 electron. In our tests such counts followed large changes of a gradient, but not always those of about 10%.", "Where the asymmetry is near 1, Vzz's sign and axis say little.", "The remaining notes are on the crystal's structure and ground state.", "Its volume ends 8% smaller and its cell's c ends 6% shorter than in the measured structure from which it began. The calculation leaves out thermal and zero-point expansion."]}, "run_times": {"this_property": ["r²SCAN+rVV10 single point with electric field gradients (50 atoms, 96 k-points): 32 s on 16 vCPUs (AMD EPYC).", "r²SCAN+rVV10 single point (50 atoms, 96 k-points): 47 s on 16 vCPUs (AMD EPYC).", "Together these used 21 vCPU-minutes."]}}